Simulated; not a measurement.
{"formula": "FeNi2Ir3", "space_group": "C2/m", "property": "relaxed structure and formation energy", "method": {"name": "r²SCAN", "program": "our DFT code", "known_error": "On magnetic metals in our tests, it missed measured formation enthalpies by 0.08 eV per atom and volumes by 2% on average. Its competing phases and elements may have used any of our builds. Put on one zero, their energies agreed within 0.13 meV per atom in nine of ten, but about one magnetic run in fifty ended in another state."}, "notes": ["A learned potential took the relaxation's first steps, and DFT finished it. No distortion of lower symmetry was looked for, except any that an order of spins or orbitals brings, so the crystal may be unstable against one.", "The values with spin–orbit coupling rest on a further run, with no atom moved and the spins started along c. All the others leave it out. In our tests on six compounds, our DFT code and VASP differed by 0.01 eV per atom on average in the coupling's effect on the formation energy.", "The hull is built from a list of measured and predicted phases of these elements, in the same method. Most of those were relaxed by a learned potential and then loosely by DFT, which in a few left the potential's cell as it was.", "In our tests the cohesive energies of 22 transition metals missed by 0.4 eV per atom on average, and a compound carries its elements' errors in proportion.", "The states at the Fermi level are averaged over about 0.1 eV.", "A label such as Ir1 counts that element's sites, in the structure's order.", "The formation energy is relative to ferromagnetic bcc Fe, ferromagnetic fcc Ni and fcc Ir.", "Our list of phases has no other structure of this formula, so none was compared.", "r²SCAN puts the magnetic metals Cr, Fe and Co too low in energy beside many of their compounds, so one that has been made can seem unstable, most of all where that element is among its competing phases. In our tests, the formation energies of CoSb, Co₂P, Zr₂Co, HfCo₂, FeGe, FeSi and Cr₃Si lay about 0.1 to 0.2 eV per atom above measured ones, but those of Pt's alloys with Cr or Fe (CrPt₃, FePt, FePt₃ and Fe₃Pt) lay about as far below.", "r²SCAN can give a metal moments that are too large, or that the real one lacks, and can choose the wrong order."], "structure": {"cell": {"a": 11.356, "b": 2.67, "c": 5.188, "beta": 100.8}, "sites": [["Fe", "2a", 0, 0, 0], ["Ni", "4i", 0.3348, 0, 0.6662], ["Ir", "2c", 0, 0, 0.5], ["Ir", "4i", 0.3319, 0, 0.1664]], "relaxed_in": "r²SCAN", "before_relaxation": {"source": "a calculated one from the Alexandria database", "space_group": "C2/m", "cell": {"a": 11.418, "b": 2.684, "c": 5.247, "beta": 101.33}, "sites": [["Fe", "2a", 0, 0, 0], ["Ni", "4i", 0.3358, 0, 0.6669], ["Ir", "2c", 0, 0, 0.5], ["Ir", "4i", 0.3326, 0, 0.1666]]}}, "values": {"formation_energy_eV_per_atom": -0.052, "energy_above_hull_meV_per_atom": 39, "cohesive_energy_eV_per_atom": 5.94, "band_gap_eV": 0.0, "states_at_fermi_level_per_eV_per_atom": 0.93, "unenhanced_sommerfeld_coefficient_mJ_per_K2_per_mol_of_atoms": 2.18, "density_g_per_cm3": 16.11, "volume_Å3_per_atom": 12.88, "magnetic_order": "antiferromagnetic", "kind_of_order_is_decided_in_this_method": true, "net_moment_μB_per_formula_unit": 0.0, "formation_energy_with_spin_orbit_eV_per_atom": -0.063, "band_gap_with_spin_orbit_eV": 0.0, "states_at_fermi_level_with_spin_orbit_per_eV_per_atom": 0.92, "dimensions_of_bonding": 3, "is_polar": false, "nearest_neighbours_Å": {"Ni–Ir": 2.58, "Fe–Ir": 2.59}, "neighbours": {"Fe": "6 Ir (2 at 2.59 and 4 at 2.61 Å), 4 Ni at 2.66 Å and 2 Fe at 2.67 Å [cuboctahedron]", "Ni": "6 Ir (2 at 2.58, 1 at 2.59 and 3 at 2.60 Å), 2 Fe at 2.66 Å and 4 Ni (2 at 2.67 and 2 at 2.69 Å) [cuboctahedron]", "Ir1": "4 Ni at 2.58 Å, 2 Fe at 2.59 Å and 6 Ir (2 at 2.67 and 4 at 2.68 Å) [cuboctahedron]", "Ir2": "4 Ni (1 at 2.59 and 3 at 2.60 Å), 2 Fe at 2.61 Å and 6 Ir (2 at 2.65, 2 at 2.67 and 2 at 2.68 Å) [cuboctahedron]"}, "lowest_mixture_of_other_formulas": [{"formula": "FeIr7", "space_group": "Fm-3m", "share_of_atoms": 0.533, "formation_energy_eV_per_atom": -0.071, "structure_is_from": "Alexandria"}, {"formula": "FeNi3", "space_group": "Pm-3m", "share_of_atoms": 0.4, "formation_energy_eV_per_atom": -0.13, "structure_is_from": "the Materials Project"}, {"formula": "NiIr", "space_group": "I4_1/amd", "share_of_atoms": 0.067, "formation_energy_eV_per_atom": -0.021, "structure_is_from": "Alexandria"}], "energy_above_that_mixture_meV_per_atom": 39}, "run_times": {"relaxation_and_ground_state": ["The learned potential PET-OMat, first guess at the structure, which DFT may not use (6 atoms): 9 s on 4 vCPUs (AMD EPYC).", "Our DFT code, r²SCAN single point, 8 runs (6 atoms): from 10 s (450 k-points, light settings) to 25 s (560 k-points, spin-polarised, light settings) on 4 vCPUs (AMD EPYC), summing to 2.4 min.", "Our DFT code, r²SCAN single point, 10 runs (spin-polarised): from 9 s (12 atoms, 240 k-points, light settings) to 69 s (24 atoms, 140 k-points, light settings) on 16 vCPUs (AMD EPYC), summing to 3.9 min.", "Our DFT code, r²SCAN relaxation, 4 runs (spin-polarised): from 14 s (6 atoms, 588 k-points, 5 steps) to 44 s (12 atoms, 280 k-points, 5 steps) on 16 vCPUs (AMD EPYC), summing to 1.8 min.", "Our DFT code, r²SCAN relaxation (12 atoms, 300 k-points, spin-polarised, 4 steps): 4.9 min on 16 vCPUs (AMD EPYC).", "Our DFT code, r²SCAN single point (12 atoms, 540 k-points, spin-polarised): 3.2 min on 32 vCPUs (AMD EPYC).", "Our DFT code, r²SCAN single point with band energies (12 atoms, 540 k-points, bands at 377 k-points, spin-polarised): 45 s on 16 vCPUs (AMD EPYC).", "Our DFT code, r²SCAN single point with density of states (12 atoms, 135 k-points, 1,080-point k-mesh for the density of states, spin-polarised): 18 s on 16 vCPUs (AMD EPYC).", "Our DFT code, r²SCAN+SOC single point with density of states (12 atoms, 135 k-points, 1,080-point k-mesh for the density of states): 1.8 min on 16 vCPUs (AMD EPYC).", "Together these used 5.4 vCPU-hours."]}}